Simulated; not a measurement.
{"formula": "Ba2Ni3F10", "space_group": "C2/m", "property": "altermagnetism and spin splitting", "method": {"name": "r²SCAN+U (U = 2.4 eV on Ni)", "program": "dft", "known_error": "Its classing of a given order agreed with a second analysis for all 137 antiferromagnets in our tests, so it is as sure as the calculated order and structure."}, "notes": ["The remaining notes are on the crystal's structure and ground state.", "In our tests on five chlorides and bromides, the gap in r²SCAN with a U was up to 1.5 eV too narrow. We have tested no fluoride, whose gap may be several eV too narrow.", "r²SCAN+U can choose the wrong magnetic order, or give one to a crystal that really has none."], "structure": {"cell": {"a": 18.574, "b": 5.948, "c": 7.811, "beta": 111.76}, "sites": [["Ba", "4i", 0.1146, 0, 0.7213], ["Ba", "4i", 0.2181, 0, 0.3145], ["Ni", "4g", 0, 0.2465, 0], ["Ni", "4i", 0.3225, 0, 0.9811], ["Ni", "4i", 0.4258, 0, 0.5398], ["F", "4e", 0.25, 0.25, 0], ["F", "4h", 0, 0.2729, 0.5], ["F", "4i", 0.0171, 0, 0.1839], ["F", "4i", 0.2631, 0, 0.7155], ["F", "4i", 0.3669, 0, 0.2565], ["F", "4i", 0.4798, 0, 0.8155], ["F", "8j", 0.1119, 0.2408, 0.0293], ["F", "8j", 0.1492, 0.2609, 0.4741]], "relaxed_in": "r²SCAN+U (U = 2.4 eV on Ni)", "starting_structure": "a measured one from the Crystallography Open Database"}, "values": {"is_altermagnet": false, "largest_spin_moment_within_a_sphere_μB": 1.74}, "ground_state": {"method": "r²SCAN+U", "program": "dft", "energy_above_hull_meV_per_atom": 0, "magnetic_order": "antiferromagnetic"}, "notes_on_the_results": {"notes": ["In the calculated order, spins are parallel out to 3.02 Å, and opposed in all of the Ni3–Ni3 pairs at 3.04 Å and in all of the Ni1–Ni2 pairs at 3.58 Å. An element's sites are numbered as they come in the structure. The real crystal's pattern can be another.", "It isn't an altermagnet, since a translation takes one spin's atoms to the other's, which makes the two spins' bands the same at every k-point. None of the orders that were searched is one."]}}